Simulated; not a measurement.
{"formula": "LiCrO2", "space_group": "R-3m", "property": "magnetic ordering temperature, exchange couplings and magnons", "method": {"name": "r²SCAN linear response, with a classical Monte Carlo", "program": "The DFT code and UppASD 6.0.2"}, "notes": ["These values belong to the calculated collinear order, which may well not be the real one, and another order would have others.", "The spins are turned slightly, with all the electrons free to relax, and the energy is mapped on E = −Σ J e·e over pairs of unit vectors, so a positive J favours parallel spins.", "The response leaves out the U with which the crystal was relaxed.", "The model leaves out anisotropy, which can hold a collinear order against a small gain.", "The Curie–Weiss temperature is much rougher than an ordering temperature, and can have the wrong sign where couplings compete.", "A coupling's neighbours are the number of such pairs that an atom of its first site has, on average.", "With the same couplings, quantum spins S would have mean-field and Curie–Weiss temperatures (S + 1)/S times as large as these classical ones.", "The remaining notes are on the crystal's structure and ground state.", "In our tests on oxides, the gap in r²SCAN with a U missed measured ones by 0.5 eV on average, and was about as often too wide as too narrow.", "r²SCAN+U can choose the wrong magnetic order, or give one to a crystal that really has none."], "caution": "Some of these results are doubtful; see the notes after them.", "structure": {"cell": {"a": 2.9, "c": 14.382}, "sites": [["Li", "3a", 0, 0, 0], ["Cr", "3b", 0, 0, 0.5], ["O", "6c", 0, 0, 0.2424]], "relaxed_in": "r²SCAN+U (U = 1 eV on Cr)", "starting_structure": "a measured one from the Crystallography Open Database"}, "values": {"neel_temperature_K": null, "mean_field_temperature_K": null, "curie_weiss_temperature_K": -354, "model_keeps_the_order": false, "magnon_bandwidth_meV": null, "mean_spins_with_what_they_induce_μB": {"Cr": 2.91}, "chief_couplings": [{"pair": "Cr–Cr", "distance_Å": 2.9, "neighbours": 4, "spins": "opposed", "J_meV": -17.8}, {"pair": "Cr–Cr", "distance_Å": 2.9, "neighbours": 2, "spins": "parallel", "J_meV": -9.6}, {"pair": "Cr–Cr", "distance_Å": 5.02, "neighbours": 4, "spins": "half opposed", "J_meV": 0.25}, {"pair": "Cr–Cr", "distance_Å": 5.02, "neighbours": 2, "spins": "parallel", "J_meV": 0.13}, {"pair": "Cr–Cr", "distance_Å": 5.8, "neighbours": 6, "spins": "67% opposed", "J_meV": -0.31}, {"pair": "Cr–Cr", "distance_Å": 5.85, "neighbours": 6, "spins": "67% opposed", "J_meV": -0.11}]}, "measured": ["The measured magnetic order is antiferromagnetic, in a 120° pattern whose chirality is staggered along c, at low temperature (quoted by Tóth et al., Nature Communications, 2016).", "The measured Néel temperature is about 62 K, by NMR, susceptibility and heat capacity, on a polycrystal (Alexander et al., arXiv:cond-mat/0612435, 2006).", "The measured Weiss temperature is −620 K, from the magnetic susceptibility (quoted by Xiao et al., arXiv:1307.1377, 2013).", "A real order can be non-collinear, or repeat over a longer distance than any of the few arrangements that are calculated.", "A measured Weiss temperature is the intercept of a fit, and depends on the range that is fitted and on the crystal field as well as on the exchange.", "Measured: Curie-Weiss temperature -570 K (α-NaFeO2 type).", "Measured: Curie-Weiss temperature -700 K."], "ground_state": {"method": "r²SCAN+U", "program": "dft", "energy_above_hull_meV_per_atom": 0, "magnetic_order": "antiferromagnetic"}, "notes_on_the_results": {"notes": ["In this calculation it is an insulator.", "All of one atom's couplings add up to: Cr +53.5 meV. In such a sum each counts as positive where it favours this order. The model fades them out between 7 and 14 Å, and each sum is of the faded ones, though the chief couplings are given whole. Pairs that the crystal's symmetry relates have different couplings in this order, which no Heisenberg model on a rigid lattice would give. One cause may be that the order strains the cell, so that the pairs' lengths differ from those listed by up to 0.04 Å. The couplings are therefore averaged, and then add up to: Cr +31.4 meV. In the model, parallel spins lie 61 meV per spin above this order, with the structure held.", "Cooled in UppASD, the model ends in a spiral or canted state, 8.0 meV per spin below this order. That gain is 33.8% of the cooled state's energy. In that state the Cr–Cr pairs at 2.90 Å that are parallel in this order have a mean cosine of −0.50, and the Cr–Cr pairs at 2.90 Å that are opposed in this order have a mean cosine of −0.50. That is for the averaged couplings. With those that were calculated, a small turn lowers this order's energy.", "In a classical Monte Carlo (UppASD) the cooled state orders at 63 K, against 183 K in mean field. Since that state isn't the collinear order that was calculated, neither of its temperatures is given as a value. Couplings from small turns may not hold so far from the calculated order, so they suggest only that turning some spins would lower it. In one direction its order has next to no stiffness, since its layers or chains are hardly coupled or since couplings cancel, and a lone layer or chain of such spins never quite orders. So the Monte Carlo's figure is only an estimate: the temperature at which the order spreads across the finite sample that was simulated, or across one of its layers. Whether and where the real crystal orders would depend on its anisotropy and on quantum fluctuations, which are left out.", "The response is on a k-mesh of 144 points, with a smearing of 0.05 eV.", "For Cr, Mn, Fe and Ni, r²SCAN's couplings are usually too strong (judging by Alaei et al., arXiv:2504.15764). Classical spins order too low, which partly hides that in the temperature.", "The remaining notes are on the crystal's structure and ground state.", "A non-collinear magnetic order, of which none was calculated, is likely to be lower.", "In its magnetic order, a distortion strains the crystal by up to 0.3% and shifts atoms by up to 0.02 Å, which is averaged out in the structure that is given."]}, "run_times": {"this_property": ["r²SCAN single point (16 atoms, 120 k-points, spin-polarised, light settings): 9 s on 4 vCPUs (AMD EPYC).", "r²SCAN single point with exchange couplings (16 atoms, 144 k-points, spin-polarised): 3.4 min on 16 vCPUs (Intel Xeon).", "UppASD, classical Heisenberg Monte Carlo temperature scan with the model's ground state (4 spins and 656 couplings per cell, supercells of some thousands of spins): 11 min on 2 vCPUs (AMD EPYC).", "Together these used 78 vCPU-minutes."]}}